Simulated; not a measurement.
{"formula": "SiOF2", "space_group": "P2_1", "property": "electric field gradients and quadrupole couplings", "method": {"name": "r²SCAN+rVV10", "program": "dft", "known_error": "In our tests on 74 crystals, 83 quadrupole couplings of various elements lay typically 10% from the measured ones, and within 25% four times in five, though small ones can be far off."}, "notes": ["The gradients are for atoms at rest. Vzz is the tensor's principal value of largest size. A coupling is the size of eQVzz/h, for the isotope's tabulated quadrupole moment Q (Stone, IAEA, INDC(NDS)-0833, 2021). A site's number counts its element's sites in the structure's order.", "The remaining notes are on the crystal's structure and ground state.", "The gap of a halide in r²SCAN+rVV10 is typically 25 to 35% too narrow, by our tests."], "values": {"sites": {"Si1": {"Vzz_1e21_V_per_m2": -1.14, "asymmetry": 0.66}, "Si2": {"Vzz_1e21_V_per_m2": -1.59, "asymmetry": 0.7}, "O1": {"Vzz_1e21_V_per_m2": 9.62, "asymmetry": 0.22, "Vzz_axis": "at 17° to its shortest bond (to Si)", "isotope": "17O", "quadrupole_coupling_size_MHz": 5.95, "highest_NQR_line_MHz": 1.77}, "O2": {"Vzz_1e21_V_per_m2": 9.54, "asymmetry": 0.19, "Vzz_axis": "at 17° to its shortest bond (to Si)", "isotope": "17O", "quadrupole_coupling_size_MHz": 5.9, "highest_NQR_line_MHz": 1.76}, "F1": {"Vzz_1e21_V_per_m2": 10.9, "asymmetry": 0.07}, "F2": {"Vzz_1e21_V_per_m2": 10.9, "asymmetry": 0.09}, "F3": {"Vzz_1e21_V_per_m2": 10.9, "asymmetry": 0.08}, "F4": {"Vzz_1e21_V_per_m2": 10.8, "asymmetry": 0.07}}}, "structure": {"cell": {"a": 4.903, "b": 8.21, "c": 5.259, "beta": 90.58}, "sites": [["Si", "2a", 0.0199, 0, 0.3174], ["Si", "2a", 0.3159, 0.7466, -0.0069], ["O", "2a", 0.1479, 0.8335, 0.2146], ["O", "2a", 0.1728, 0.5828, 0.8951], ["F", "2a", 0.1541, 0.4654, 0.4404], ["F", "2a", 0.2551, 0.1208, 0.3946], ["F", "2a", 0.3916, 0.2054, 0.9015], ["F", "2a", 0.3491, 0.8681, 0.7645]], "relaxed_in": "r²SCAN+rVV10", "starting_structure": "a calculated one from the Open Quantum Materials Database"}, "ground_state": {"method": "r²SCAN+rVV10", "program": "dft", "energy_above_hull_meV_per_atom": 20, "magnetic_order": "none"}, "notes_on_the_results": {"notes": ["By Löwdin's projections, O1's p orbital along the axis of Vzz holds 1.59 electrons, and the two across it 1.81 each on average; O2's p orbital along the axis of Vzz holds 1.59 electrons, and the two across it 1.81 each on average. These counts move charge from anions to cations, so they compare only between sites with like neighbours, and to about 0.03 electron. In our tests such counts followed large changes of a gradient, but not always those of about 10%.", "The remaining notes are on the crystal's structure and ground state.", "The crystal lies 20 meV per atom above another structure of this formula, one from our own calculations in space group P2_12_12_1."]}, "run_times": {"this_property": ["r²SCAN+rVV10 single point with electric field gradients (16 atoms, 180 k-points): 6 s on 16 vCPUs (AMD EPYC).", "r²SCAN+rVV10 single point (16 atoms, 180 k-points): 9 s on 16 vCPUs (AMD EPYC).", "Together these used 4.0 vCPU-minutes."]}}